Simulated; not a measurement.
{"what": "Modifying a surface, as before an etch: added I, on a rearranged form of bare C54-TiSi₂(001)", "coverage": "18 I atoms in the cell, which is 11.5 per nm², or 9/4 for each (1×1) cell of the unreconstructed face", "series": "The coverage changes, through 1, 6, 8, 12 and 18 in the cell.", "method": "Plane-wave PAW DFT in our DFT code, with a smooth cutoff centred on 570 eV, a Γ-centred 3×3 mesh, a dipole correction, and Gaussian smearing of 0.2 eV, extrapolated to zero. Slabs and gases were relaxed in r²SCAN+rVV10. RPBE and rev-vdW-DF2 are single points on the r²SCAN+rVV10 structures and lattice, and of those only rev-vdW-DF2 has dispersion. The cell keeps the untreated lattice, so a modified layer can be strained. Energies have no zero-point, thermal or spin–orbit terms, and none is a barrier. Each slab's energy had a search for lower electronic states, spin-polarised ones included. Each gas is the lowest of a few shapes, in each functional's own lowest spin, which needn't be the measured ground state.", "starting_surface": "Ti₃₂Si₆₄, over 156.7 Å². The slab was cut from the bulk crystal, with 4 atomic layers. The lowest 2 are held at the bulk's places. This four-layer slab takes a slight (2×1) distortion, which is calculated and not a measured one. All that, and any count in its name, describes the surface as it was first made. A further search with nothing added, on learned potentials and then in DFT, found a rearranged form, which is the start here. Its energy against the first, in eV a cell, is -1.05 in r²SCAN+rVV10, -0.67 in RPBE and -0.69 in rev-vdW-DF2. Back bonds broken: 12 Si–Ti and 5 Si–Si. New ones: 1 Ti–Ti, 6 Si–Si and 7 Si–Ti. Atoms other than H, N, O, S and halogens that lie over 1.2 Å from the first places that they best match: 5 Si (up to 3.8 Å; 1 lifted, by up to 1.5) and 2 Ti (up to 3.9 Å). Its top, from which heights count, lies 1.5 Å above the first form's. A real surface needn't have this form.", "search": "Basin hopping with short anneals, on the learned potentials PET-MAD-XS and PET-MAD-S (1.6), which have no spin, tried 7,478 structures, with the added atoms on the surface, in its bonds and beneath it. From the lowest, 200 more were tried on another learned potential. The lowest from a search that began on the surface as it was first made was a start and a candidate too. The lowest structures at a neighbouring coverage (after a further search) and with other added elements were also tried here, first on a learned potential. The surface's own atoms could move, but none was added or lost. A structure didn't count if a molecule had come off, if two like added atoms had bonded, if one lay among the held atoms, or if it stood over 6 Å above the starting top. As that limit had refused lower structures here, a last search of 3,733 more, and then on the other potential, allowed 9 Å. DFT calculated 28 of them and relaxed 7, with PET-MAD-S choosing the optimiser's steps. DFT ranked them without spin, apart from the few that had a search for lower states, and then tried 25 of the others again with spin. The lowest in this cell needn't be the real surface's form, nor one that it can reach.", "known_errors": "This surface's values haven't been checked against measurements. On elemental metals, r²SCAN+rVV10 overbound 14 measured adatoms by a mean 12% of their bonds (0.41 eV), and RPBE erred by 5%. Against nine measured enthalpies of reactions among main-group gases, the bare electronic energies were off by a mean 2% (0.16 eV) in r²SCAN+rVV10, 8% in RPBE, 5% in rev-vdW-DF2 and 2% in HSE06. Against four of tungsten's fluorides, which also lack spin–orbit coupling, r²SCAN+rVV10 overbound by a mean 7% (0.9 eV). Removal energies haven't been checked against measurements, and aren't etch rates. They can jump by several eV between coverages, with how well the hole heals. Of about 1,600 whose remaining atoms another calculation also reached, a fifth were over 10% lower with the rest in its lowest known form. RPBE's removal energies can be far below the others'. In one test each on Si, TiN and HfO₂, relaxing the slabs in RPBE at its own volume raised them by 1, 5 and 19% (up to 0.65 eV), which closed under a fifth of that difference. A second search, twice as hard and from another seed, ended over 0.05 eV a cell above or below the first in 3 of 78 plain overlayers, and in 33 of 76 rebuilt layers. Those 33 differed by a median 3% of the mean reaction energy (0.04 eV), and four by over 10%. On the same structures and one k-point, VASP differed from our DFT code by a mean 0.7% in both 173 reaction energies (0.01 eV) and 100 removal energies (0.03 eV). Lower structures can still have been missed. A rebuilt layer's shift of levels depends on the structure that its search ended in, which all the methods share. In 76 such layers a second search moved it by a mean 22% (0.24 eV) in r²SCAN+rVV10, and by up to 2 eV, with a change of sign. It moved 78 plain overlayers' shifts by a mean 4%, and seven of those by 0.05 to 0.5 eV.", "doubts": ["Some of these results are doubtful; see the notes after them."], "lowest_structure_in_r²SCAN+rVV10": "Back bonds broken in the cell: 30. Added atoms that lie beneath a neighbour: 1. Atoms other than H, N, O, S and halogens that lie over 1.2 Å from the starting places that they best match: 8 Si (up to 4.9 Å; 3 lifted by over 1.5 Å, and at most 2.4) and 2 Ti (up to 6.9 Å; 2 lifted by over 1.5 Å, and at most 6.2). With so many moved, another matching of the atoms could give far fewer broken and new bonds. New bonds among the surface's own atoms: 5 Si–Ti and 11 Si–Si.", "reaction_energies_eV (negative is downhill)": [{"reaction": "1/2 I₂(g) → I(surface)", "mean_from_the_starting_surface": {"r²SCAN+rVV10": -1.32, "RPBE": -0.74, "rev-vdW-DF2": -1.24}, "methods_on_its_sign": "they agree", "mean_from_12_to_18_in_the_cell": {"r²SCAN+rVV10": -0.72, "RPBE": -0.25, "rev-vdW-DF2": -0.6}}, {"reaction": "I(g) → I(surface)", "mean_from_the_starting_surface": {"r²SCAN+rVV10": -2.36, "RPBE": -1.73, "rev-vdW-DF2": -2.35}, "methods_on_its_sign": "they agree"}, {"reaction": "HI(g) → I(surface) + 1/2 H₂(g)", "mean_from_the_starting_surface": {"r²SCAN+rVV10": -1.27, "RPBE": -0.7, "rev-vdW-DF2": -1.23}, "methods_on_its_sign": "they agree"}], "taking_off_an_atom": {"about": "The energy to take one atom of the surface into the gas, alone or with ligands from within 5 Å. PET-MAD-S ranked up to 12 unlike atoms that have enough within that reach, mostly with only their own and the nearest others, and DFT relaxed what the easiest of those left behind. That had no further search, so each value is an upper bound on its reaction's energy in this cell. A lone atom was taken from a modified site. Bonds and moves are net changes, since a like atom can drop into the hole. Only these products were tried.", "from_this_surface": [{"leaves_as": "TiI₃(g)", "its_unpaired_electrons_in_r²SCAN+rVV10": 1, "energy_eV": {"r²SCAN+rVV10": 1.87, "RPBE": 1.03, "rev-vdW-DF2": 2.11}, "methods_on_the_sign": "they agree", "bonds_cut": {"Ti–I": 2}, "net_bonds_gained_by_the_rest": {"Si–Si": 1}, "its_ligands": "It had 3 of its 3 ligands already.", "atoms_tried": 2, "largest_move_of_the_rest_Å": 1.05}, {"leaves_as": "TiI₄(g)", "its_unpaired_electrons_in_r²SCAN+rVV10": 0, "energy_eV": {"r²SCAN+rVV10": 0.66, "RPBE": -0.76, "rev-vdW-DF2": 0.71}, "methods_on_the_sign": "they disagree, though the two with dispersion agree", "bonds_cut": {"Ti–I": 2}, "net_bonds_gained_by_the_rest": {"Si–Si": 1}, "its_ligands": "It had 4 of its 4 ligands already.", "atoms_tried": 2, "largest_move_of_the_rest_Å": 1.09}, {"leaves_as": "SiI₄(g)", "its_unpaired_electrons_in_r²SCAN+rVV10": 0, "energy_eV": {"r²SCAN+rVV10": 1.48, "RPBE": -0.59, "rev-vdW-DF2": 1.82}, "methods_on_the_sign": "they disagree, though the two with dispersion agree", "bonds_cut": {"Si–Si": 1, "Ti–I": 1}, "net_bonds_gained_by_the_rest": {"Si–Si": 2, "Si–I": -1, "Si–Ti": -1, "Ti–I": -1}, "its_ligands": "It had 3 of its 4 ligands, and took 1 from other atoms.", "atoms_tried": 1, "largest_move_of_the_rest_Å": 1.26, "doubts": ["Some of these results are doubtful; see the notes after them."], "notes_on_the_results": {"doubts": ["In r²SCAN+rVV10 the program warned of: density in vacuum.", "In RPBE the program warned of: density in vacuum.", "In rev-vdW-DF2 the program warned of: density in vacuum."]}}], "from_the_starting_surface": [{"leaves_as": "Ti(g)", "its_unpaired_electrons_in_r²SCAN+rVV10": 4, "energy_eV": {"r²SCAN+rVV10": 6.74, "RPBE": 6.46, "rev-vdW-DF2": 7.1}, "methods_on_the_sign": "they agree", "bonds_cut": {"Ti–Ti": 1, "Si–Ti": 6}, "atoms_tried": 8, "largest_move_of_the_rest_Å": 0.59}]}, "the_modified_layer": {"about": "All in r²SCAN+rVV10, as means over each group. For the surface's own atoms, two numbers are the values before and after the modification. Bonds are judged by distance. A back bond joins two of the starting surface's atoms, other than H and terminal groups, and counts as broken once it's 25% longer or another atom has gone into it. ICOHP (more negative for a stronger covalent bond, and not a bond energy) and the bond order ICOBI come from our DFT code's own, still provisional projection, and compare only between bonds of the same elements. Bader's charges are left out where their basins are in doubt. Löwdin's depend on the projection, and show only trends.", "added_atoms": [{"atoms": "5 I, bonded to 1 Ti", "height_over_those_Å": 1.51, "Bader_charge_e": -0.43, "Löwdin_charge_e": -0.18, "I–Ti": {"length_Å": 2.634, "range_Å": [2.55, 2.77], "ICOHP_eV": -3.35, "ICOBI": 0.95}}, {"atoms": "4 I, bonded to 2 Ti", "height_over_those_Å": 1.44, "Bader_charge_e": -0.48, "Löwdin_charge_e": -0.09, "I–Ti": {"length_Å": 2.853, "range_Å": [2.69, 2.99], "ICOHP_eV": -2.05, "ICOBI": 0.47}}, {"atoms": "4 I, bonded to 1 Si", "height_over_those_Å": 1.29, "Bader_charge_e": -0.47, "Löwdin_charge_e": -0.05, "I–Si": {"length_Å": 2.487, "range_Å": [2.45, 2.54], "ICOHP_eV": -5.02, "ICOBI": 0.87}}, {"atoms": "2 I, bonded to 1 Si and 1 Ti", "height_over_those_Å": 1.99, "Bader_charge_e": -0.44, "Löwdin_charge_e": 0.03, "I–Si": {"length_Å": 2.637, "range_Å": [2.57, 2.7], "ICOHP_eV": -3.54, "ICOBI": 0.6}, "I–Ti": {"length_Å": 2.87, "range_Å": [2.75, 2.99], "ICOHP_eV": -1.93, "ICOBI": 0.42}}, {"atoms": "1 I, bonded to 3 Ti", "height_over_those_Å": 1.19, "Bader_charge_e": -0.51, "Löwdin_charge_e": 0.05, "I–Ti": {"length_Å": 2.876, "range_Å": [2.82, 3.0], "ICOHP_eV": -1.82, "ICOBI": 0.37}}, {"atoms": "1 I, bonded to 2 Ti, with at least one of those over 0.6 Å above it", "height_over_those_Å": -0.92, "Bader_charge_e": -0.48, "Löwdin_charge_e": -0.14, "I–Ti": {"length_Å": 2.838, "range_Å": [2.77, 2.91], "ICOHP_eV": -2.11, "ICOBI": 0.53}}, {"atoms": "1 I, bonded to 1 Si and 2 Ti", "height_over_those_Å": 1.65, "Bader_charge_e": -0.41, "Löwdin_charge_e": -0.01, "I–Si": {"length_Å": 2.793, "ICOHP_eV": -2.0, "ICOBI": 0.32}, "I–Ti": {"length_Å": 2.984, "range_Å": [2.87, 3.09], "ICOHP_eV": -1.46, "ICOBI": 0.37}}], "lowest_and_highest_added_atom_over_the_starting_top_Å": [-1.1, 6.97], "mean_distance_to_the_nearest_like_added_atom_Å": {"I": 3.66}, "the_surface's_atoms": [{"atoms": "3 Si, bonded to 1 I of the added atoms", "rise_Å": -0.26, "Bader_charge_e": [-0.64, -0.02], "change_of_Löwdin_charge_e": 0.25, "back_bonds_an_atom": {"before": 5.7, "kept": 3.3, "broken": 2.3, "new": {"Si": 1.3}}, "kept_back_bonds": {"to": "Si, Ti", "length_Å": [2.615, 2.659], "ICOHP_eV": [-2.57, -2.25], "ICOBI": [0.46, 0.382]}}, {"atoms": "1 lifted Si, bonded to 1 I of the added atoms", "rise_Å": 1.56, "Bader_charge_e": [-0.91, -0.14], "change_of_Löwdin_charge_e": 0.28, "back_bonds_an_atom": {"before": 6.0, "kept": 2.0, "broken": 4.0, "new": {"Si": 3.0}}, "kept_back_bonds": {"to": "Ti", "length_Å": [2.553, 2.655], "ICOHP_eV": [-2.42, -1.79], "ICOBI": [0.486, 0.408]}}, {"atoms": "1 lifted Si, bonded to 3 I of the added atoms", "rise_Å": 2.35, "Bader_charge_e": [-0.29, 1.37], "change_of_Löwdin_charge_e": 0.66, "back_bonds_an_atom": {"before": 4.0, "kept": 1.0, "broken": 3.0}, "kept_back_bonds": {"to": "Si", "length_Å": [2.313, 2.409], "ICOHP_eV": [-5.46, -5.11], "ICOBI": [0.875, 0.805]}}, {"atoms": "5 Ti, bonded to 1 I of the added atoms", "rise_Å": 0.03, "Bader_charge_e": [1.25, 1.29], "change_of_Löwdin_charge_e": -0.04, "back_bonds_an_atom": {"before": 8.0, "kept": 7.4, "broken": 0.6, "new": {"Si": 0.8}}, "kept_back_bonds": {"to": "Si", "length_Å": [2.649, 2.685], "ICOHP_eV": [-1.76, -1.64], "ICOBI": [0.35, 0.319]}}, {"atoms": "2 Ti, bonded to 2 I of the added atoms", "rise_Å": 0.11, "Bader_charge_e": [1.3, 1.33], "change_of_Löwdin_charge_e": -0.05, "back_bonds_an_atom": {"before": 6.5, "kept": 4.0, "broken": 2.5, "new": {"Si": 2.0}}, "kept_back_bonds": {"to": "Si", "length_Å": [2.626, 2.671], "ICOHP_eV": [-1.9, -1.72], "ICOBI": [0.395, 0.371]}}, {"atoms": "1 Ti, bonded to 3 I of the added atoms", "rise_Å": 0.05, "Bader_charge_e": [1.23, 1.32], "change_of_Löwdin_charge_e": -0.06, "back_bonds_an_atom": {"before": 6.0, "kept": 5.0, "broken": 1.0, "new": {"Si": 1.0}}, "kept_back_bonds": {"to": "Si", "length_Å": [2.594, 2.717], "ICOHP_eV": [-2.02, -1.64], "ICOBI": [0.424, 0.349]}}, {"atoms": "2 lifted Ti, bonded to 5 I of the added atoms", "rise_Å": 4.43, "Bader_charge_e": [1.18, 1.59], "change_of_Löwdin_charge_e": 0.14, "back_bonds_an_atom": {"before": 7.0, "kept": 1.0, "broken": 6.0}, "kept_back_bonds": {"to": "Si", "length_Å": [2.594, 2.617], "ICOHP_eV": [-2.21, -2.15], "ICOBI": [0.462, 0.527]}}], "broken_back_bonds_in_the_cell": 30}, "levels_eV": {"work_function_before_and_after": {"r²SCAN+rVV10": [4.5, 5.2], "RPBE": [4.3, 4.97], "rev-vdW-DF2": [4.58, 5.21]}, "its_change": {"r²SCAN+rVV10": 0.7, "RPBE": 0.67, "rev-vdW-DF2": 0.63}}, "other_structures": {"others_that_r²SCAN+rVV10_relaxed_to_within_0.01_to_0.2_eV_a_cell": 1, "some_with_other_sites_or_bonds (which needn't be the next lowest)": [{"r²SCAN+rVV10_energy_above_this_one_eV_a_cell": 0.66, "added_atoms": "7 I bonded to 1 Si; 5 I bonded to 2 Ti; 2 I bonded to 1 Si and 1 Ti; 1 I bonded to 1 Si and 1 Ti, with at least one of those over 0.6 Å above it; 1 I bonded to 1 Si, with at least one of those over 0.6 Å above it; 1 I bonded to 1 Ti; 1 I bonded to 3 Ti. Broken bonds of the surface's own: 29. New ones: 18."}]}, "structure": {"about": "Relaxed in r²SCAN+rVV10, in Cartesian Å, and without its 48 deepest atoms.", "cell": [[12.547, 0.0, 0.0], [-1.763, 12.492, 0.0], [0.0, 0.0, 26.0]], "added": ["I 7.71 2.85 16.95", "I 8.95 0.07 14.51", "I 10.96 3.58 14.48", "I 7.12 5.02 13.97", "I 0.24 9.24 13.80", "I 3.95 10.61 13.15", "I 3.09 6.82 12.86", "I 7.93 2.28 11.86", "I 6.73 7.74 11.44", "I 4.58 3.54 11.41", "I 9.75 5.64 11.20", "I 1.02 12.12 11.14", "I 10.19 9.95 11.04", "I 11.43 1.50 10.88", "I 0.76 5.19 10.43", "I 6.46 11.02 10.24", "I 5.91 0.95 8.98", "I 2.48 2.31 8.87"], "others": ["Ti 8.58 2.66 14.53", "Si 2.20 9.07 12.33", "Ti 7.01 4.91 11.03", "Si 2.05 9.32 9.94", "Si 5.12 6.16 9.78", "Si 3.61 7.80 9.04", "Si 7.65 3.77 8.72", "Ti 1.98 11.69 8.58", "Si 11.44 0.45 8.56", "Ti 6.01 8.60 8.55", "Ti 9.47 5.52 8.48", "Ti 5.05 3.77 8.48", "Ti 10.30 10.14 8.40", "Ti 1.24 6.98 8.40", "Si 0.32 9.41 8.37", "Si 6.95 6.11 8.36", "Si 9.95 2.92 8.34", "Si 8.65 7.98 8.33", "Si -0.65 12.23 8.30", "Si 11.10 7.66 8.29", "Si 11.85 4.52 8.25", "Si 8.00 11.30 8.21", "Si 3.96 10.07 8.13", "Si 3.28 5.54 8.08", "Ti 3.62 7.80 6.36", "Ti 6.19 0.03 6.34", "Ti 8.10 9.41 6.32", "Si 5.49 9.96 6.32", "Ti 2.76 3.09 6.31", "Ti 10.72 1.56 6.31", "Ti 7.21 4.65 6.30", "Si 6.30 7.30 6.30", "Ti 0.00 10.92 6.30", "Si 8.02 2.05 6.29", "Ti -0.87 6.23 6.29", "Si 0.94 8.32 6.28", "Si 0.09 3.48 6.28", "Si 0.90 1.07 6.26", "Si 1.73 5.69 6.26", "Si 9.92 4.18 6.26", "Si 2.62 10.44 6.26", "Si 9.90 11.50 6.26", "Si 8.97 6.78 6.25", "Si 7.05 12.14 6.25", "Si 4.62 5.16 6.23", "Si 5.47 2.63 6.23", "Si 10.79 8.84 6.22", "Si 3.49 0.48 6.22"]}, "notes_on_the_results": {"doubts": ["In RPBE the program warned of: density in vacuum.", "In rev-vdW-DF2 the program warned of: density in vacuum."]}, "run_times": ["r²SCAN+rVV10 relaxation of the starting surface in our DFT code, with other functionals' single points, 2 runs (96 atoms): 1,681 to 2,673 s each on 16 vCPUs (AMD EPYC, Intel Xeon).", "r²SCAN+rVV10 relaxations of a gas in our DFT code, with other functionals' single points, 8 runs (1 to 5 atoms): 29 to 745 s each on 8 vCPUs (AMD EPYC).", "r²SCAN+rVV10 relaxations with the treatment undone, in our DFT code (96 atoms): 154 s on 32 vCPUs (AMD EPYC 9755).", "r²SCAN+rVV10 relaxations of the surfaces that products leave behind, in our DFT code, with other functionals' single points, 2 runs (95 to 109 atoms): 4,772 to 8,578 s each on 32 vCPUs (Intel Xeon, Intel Xeon 6975P-C).", "basin hopping on the learned potentials PET-MAD-XS and PET-MAD-S (1.6), 5 runs (114 atoms): 2,319 to 3,882 s each on 16 vCPUs (AMD EPYC, Intel Xeon).", "random changes to structures, with no calculation, 2 runs: 8 to 10 s each on 4 vCPUs (AMD EPYC).", "relaxations with a learned potential, and not DFT, 4 runs (114 atoms): 2 to 29 s each on one shared H100.", "r²SCAN+rVV10 relaxations of a coverage's candidates in our DFT code, with other functionals' single points, 4 runs (114 atoms): 2,803 to 7,835 s each on 32 vCPUs (AMD EPYC, AMD EPYC 9755, Intel Xeon).", "a look for atoms to remove, on the learned potential PET-MAD-S (1.6): 70 s on 32 vCPUs (AMD EPYC 9755)."]}